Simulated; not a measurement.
{"formula": "Na3Cu2US6", "space_group": "C2/m", "property": "relaxed structure and formation energy", "method": {"name": "r²SCAN", "program": "dft", "known_error": "On compounds of Pa to Cm in our tests, with or without rVV10, it missed over 50 measured formation enthalpies by 0.07 to 0.08 eV per atom and 147 volumes by 2.2% on average. Its competing phases and elements may have used any of our builds. Put on one zero, their energies agreed within 0.13 meV per atom in nine of ten, but about one magnetic run in fifty ended in another state."}, "notes": ["A learned potential took the relaxation's first steps, and DFT finished it. No distortion of lower symmetry was looked for, except any that an order of spins or orbitals brings, so the crystal may be unstable against one.", "The values with spin–orbit coupling rest on a further run, with no atom moved and the spins started along c. All the others leave it out. With Pa to Cm we haven't tested the coupling's effect on the formation energy against measurement, and it can differ much between functionals and between programs.", "The hull is built from a list of measured and predicted phases of these elements, in the same method. Most of those were relaxed by a learned potential and then loosely by DFT, which in a few left the potential's cell as it was.", "In our tests the cohesive energies of 22 transition metals missed by 0.4 eV per atom on average, and a compound carries its elements' errors in proportion.", "In our tests the cohesive energies of Th to Cm missed by up to 1 eV per atom.", "The states at the Fermi level are averaged over about 0.1 eV.", "A label such as Na1 counts that element's sites, in the structure's order.", "The formation energy is relative to bcc Na, fcc Cu, α-U and orthorhombic S₈.", "Our list of phases has no other structure of this formula, so none was compared.", "Uranium has no stable isotope, so this crystal is radioactive."], "caution": "Some of these results are doubtful; see the notes after them.", "structure": {"cell": {"a": 6.16, "b": 12.024, "c": 6.829, "beta": 107}, "sites": [["Na", "2a", 0, 0, 0], ["Na", "4g", 0, 0.3196, 0], ["Cu", "4h", 0, 0.117, 0.5], ["U", "2d", 0, 0.5, 0.5], ["S", "4i", 0.2648, 0, 0.7483], ["S", "8j", 0.2335, 0.1533, 0.296]], "relaxed_in": "r²SCAN", "before_relaxation": {"source": "a calculated one from the Alexandria database", "space_group": "C2/m", "cell": {"a": 6.135, "b": 12.332, "c": 6.885, "beta": 107.55}, "sites": [["Na", "2a", 0, 0, 0], ["Na", "4g", 0, 0.3184, 0], ["Cu", "4h", 0, 0.1121, 0.5], ["U", "2d", 0, 0.5, 0.5], ["S", "4i", 0.2686, 0, 0.7504], ["S", "8j", 0.2317, 0.1509, 0.2975]]}}, "values": {"formation_energy_eV_per_atom": -1.048, "energy_above_hull_meV_per_atom": 114, "cohesive_energy_eV_per_atom": 3.9, "band_gap_eV": 0.0, "states_at_fermi_level_per_eV_per_atom": 0.29, "unenhanced_sommerfeld_coefficient_mJ_per_K2_per_mol_of_atoms": 0.69, "density_g_per_cm3": 4.3, "volume_Å3_per_atom": 20.15, "magnetic_order": "ferrimagnetic", "kind_of_order_is_decided_in_this_method": false, "net_moment_μB_per_formula_unit": 0.86, "formation_energy_with_spin_orbit_eV_per_atom": -1.062, "band_gap_with_spin_orbit_eV": 0.0, "states_at_fermi_level_with_spin_orbit_per_eV_per_atom": 0.31, "dimensions_of_bonding": 3, "is_polar": false, "nearest_neighbours_Å": {"Cu–S": 2.32, "U–S": 2.53, "Na–S": 2.69}, "neighbours": {"Na1": "6 S (2 at 2.69 and 4 at 2.80 Å) [NaS₆ octahedron, angles 80 to 100°]", "Na2": "6 S (2 at 2.88, 2 at 2.91 and 2 at 2.97 Å) [NaS₆ octahedron, angles 78 to 107°]", "Cu": "4 S (2 at 2.32 and 2 at 2.43 Å) and 1 Cu at 2.81 Å [CuS₄, with angles of 96, 97, 109 and 158°]", "U": "6 S (2 at 2.53 and 4 at 2.59 Å) [US₆ octahedron]", "S1": "2 Cu at 2.43 Å, 1 U at 2.53 Å and 3 Na (1 at 2.69 and 2 at 2.88 Å)", "S2": "1 Cu at 2.32 Å, 1 U at 2.59 Å and 3 Na (1 at 2.80, 1 at 2.91 and 1 at 2.97 Å)"}, "shortest_distances_of_other_pairs_Å": {"Cu–U": 3.39, "Na–Na": 3.51, "Na–Cu": 3.69, "Na–U": 3.87}, "lowest_mixture_of_other_formulas": [{"formula": "Na3US4", "space_group": "P2/c", "share_of_atoms": 0.667, "formation_energy_eV_per_atom": -1.597, "structure_is_from": "Alexandria"}, {"formula": "CuS", "space_group": "R-3m", "share_of_atoms": 0.333, "formation_energy_eV_per_atom": -0.293, "structure_is_from": "our own calculations"}], "energy_above_that_mixture_meV_per_atom": 114}, "notes_on_the_results": {"notes": ["Through its 6 S, Na1 shares edges with 6 Na, 4 Cu and 2 U, and corners with 2 U. Through its 6 S, Na2 shares edges with 6 Na and 2 U, and corners with 8 Cu and 2 U. Through its 4 S, Cu shares edges with 2 Na, 1 Cu and 2 U, and corners with 8 Na. Through its 6 S, U shares edges with 6 Na and 4 Cu, and corners with 6 Na.", "The CuS in the mixture lies 8 meV per atom below a measured form, which is in space group P6_3/mmc (COD 9009723).", "The magnetic order is undecided, since the lowest states are too close to rank with confidence. DFT often gives a metal weak moments that the real one lacks, so this one's may not be real.", "It has no gap, as the valence and conduction bands overlap, by at least 0.24 eV.", "With spin–orbit coupling it has no gap, as the valence and conduction bands, of both spins together, overlap by at least 0.19 eV. Without it there is none, as they overlap by at least 0.24 eV. The two overlaps come from different k-points, so a change in them needn't all be the coupling's."]}, "run_times": {"relaxation_and_ground_state": ["The learned potential PET-OMat, first guess at the structure, which DFT may not use (12 atoms): 11 s on 4 vCPUs (AMD EPYC).", "r²SCAN single point, 3 runs (12 atoms): from 20 s (36 k-points, spin-polarised) to 34 s (200 k-points, light settings) on 4 vCPUs (Intel Xeon), summing to 87 s.", "r²SCAN single point, 21 runs: from 15 s (12 atoms, 384 k-points) to 2.1 min (24 atoms, 120 k-points, spin-polarised, light settings) on 16 vCPUs (Intel Xeon), summing to 17 min.", "r²SCAN relaxation, 3 runs (12 atoms): from 46 s (180 k-points, 8 steps) to 2.1 min (180 k-points, spin-polarised, 5 steps) on 16 vCPUs (Intel Xeon), summing to 4.4 min.", "r²SCAN single point with band energies, 4 runs (12 atoms, 384 k-points, spin-polarised): from 16 s (bands at 21 k-points) to 49 s (bands at 257 k-points) on 16 vCPUs, summing to 2.1 min.", "r²SCAN single point with density of states (12 atoms, 80 k-points, 640-point k-mesh for the density of states, spin-polarised): 34 s on 16 vCPUs (Intel Xeon).", "r²SCAN+SOC single point with density of states (12 atoms, 80 k-points, 640-point k-mesh for the density of states): 89 s on 16 vCPUs (Intel Xeon).", "r²SCAN+SOC single point with band energies (12 atoms, 80 k-points, bands at 18 k-points): 50 s on 16 vCPUs (Intel Xeon).", "Together these used 7.1 vCPU-hours."]}}